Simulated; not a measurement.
{"formula": "NaIn2CrCl6", "space_group": "P2_1/c", "property": "magnetic ground state among collinear orders", "method": {"name": "r²SCAN+U+rVV10 (U = 1 eV on Cr)", "program": "dft", "known_error": "On oxides and halides with a U in our tests, it told rightly whether a magnet has a net moment or is an antiferromagnet in 158 of 184, missed measured ordered moments by 0.3 μB on average, and gave an order to 10 of 11 that really have none. Its competing phases and elements may have used any of our builds. Put on one zero, their energies agreed within 0.13 meV per atom in nine of ten, but about one magnetic run in fifty ended in another state."}, "notes": ["The moments are spins alone, and a site's is that within a sphere whose radius is about 0.4 of its atom's shortest bond.", "In our tests on five chlorides and bromides, the gap in r²SCAN with a U was up to 1.5 eV too narrow."], "caution": "Some of these results are doubtful; see the notes after them.", "values": {"magnetic_order": "antiferromagnetic", "kind_of_order_is_decided_in_this_method": true, "net_moment_μB_per_formula_unit": 0.0, "site_moments_μB": {"Cr": [2.71, -2.71]}, "list_of_orders": [{"order": "the ground state's order (spins opposed in none of the Cr–Cr pairs at 7.01 Å, 2/3 at 7.03 Å and all at 7.10 Å)", "energy_meV_per_magnetic_atom": -0.9}, {"order": "spins opposed in all of the Cr–Cr pairs at 7.01 Å, 2/3 at 7.03 Å and half at 7.10 Å", "energy_meV_per_magnetic_atom": -0.6}, {"order": "spins opposed in all of the Cr–Cr pairs at 7.01 Å, 1/3 at 7.03 Å and half at 7.10 Å", "energy_meV_per_magnetic_atom": -0.6}, {"order": "spins opposed in none of the Cr–Cr pairs at 7.01 Å, 1/3 at 7.03 Å and all at 7.10 Å", "energy_meV_per_magnetic_atom": -0.6}, {"order": "parallel spins", "energy_meV_per_magnetic_atom": 0}]}, "structure": {"cell": {"a": 7.025, "b": 7.006, "c": 12.184, "beta": 124.39}, "sites": [["Na", "2a", 0, 0, 0], ["In", "4e", 0.2498, 0.0398, 0.7517], ["Cr", "2d", 0.5, 0, 0.5], ["Cl", "4e", 0.2031, 0.1923, 0.4746], ["Cl", "4e", 0.2926, 0.7244, 0.4818], ["Cl", "4e", 0.3173, -0.0016, 0.2676]], "relaxed_in": "r²SCAN+U+rVV10 (U = 1 eV on Cr)", "starting_structure": "a calculated one from the Alexandria database"}, "ground_state": {"method": "r²SCAN+U+rVV10", "program": "dft", "energy_above_hull_meV_per_atom": 28}, "notes_on_the_results": {"notes": ["By their coarse meshes of k-points, the list's energies can be several meV off.", "Spins are parallel out to 7.01 Å, and opposed in 2/3 of the Cr–Cr pairs at 7.03 Å and in all at 7.10 Å. The spins form alternating (001) layers, 5.0 Å apart. With its spins parallel, the net moment is 3.00 μB per formula unit, which counts the spin outside the spheres too. The spins lie 7.0 Å or more apart and hardly couple, so they would be paramagnetic at all but the lowest temperatures.", "This is the lowest state found from nine collinear starts. The list's distances and energies, per Cr, are from rougher runs with fewer k-points, on the structure relaxed from parallel spins. With the full k-points, and relaxed only where that promised a gain, this state lies 0.8 meV per Cr below parallel spins. Relaxing this order promised next to no gain, so its structure is the one to which the parallel start relaxed. The list leaves out further states, from −0.5 up."]}}